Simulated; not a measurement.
{"formula": "MgZnSe2", "space_group": "I-42d", "property": "point defect", "of": {"defect": "Se on Zn's site"}, "method": {"name": "r²SCAN+rVV10 supercell at one k-point, searched from several starting structures in PBEsol, corrected for its size, and set against HSE06's band edges", "program": "VASP 6.6.1, with our DFT code for the band edges and the permittivity, and pydefect 0.10.1 for the correction", "known_error": "This sort of defect wasn't checked systematically, but donors' levels deeper than 0.1 eV were 0.4 eV from measured ones on average, and anion vacancies' 0.6 eV; formation energies were 0.5 eV off for Schottky and Frenkel pairs, nearly all in halides, and a like calculation of neutral oxygen vacancies was 0.8 eV off."}, "notes": ["Charges from +4 to −2 were calculated, in a supercell of 48 atoms whose images lie 10.8 Å apart. There, at one mean-value k-point, away from Γ, VASP relaxed 21 defect structures with PBEsol, and then, with r²SCAN+rVV10, the best at each charge that the defect held. A relaxation stops, often at its first step in the second functional, once it is predicted to gain under 4 meV more in the first or 8 meV in the second, and that gain is counted. One that runs out of steps may have up to 50 meV left. The size correction (after Kumagai and Oba) uses a static permittivity of 7.8 to 7.9 by axis.", "The remaining notes are on the crystal's structure and ground state.", "The gap in r²SCAN+rVV10 is typically 20 to 30% too narrow, by our tests."], "caution": "Some of these results are doubtful; see the notes after them.", "values": {"host_band_gap_eV": 3.06, "stable_charges": [2, 1, 0, -2], "further_charges_may_be_stable": true, "transition_levels": [{"charges": "+2/+1", "above_valence_band_eV": 0.33, "below_conduction_band_eV": 2.73}, {"charges": "+1/0", "above_valence_band_eV": 0.77, "below_conduction_band_eV": 2.29}, {"charges": "0/-2", "above_valence_band_eV": 2.04, "below_conduction_band_eV": 1.02}], "formation_energy_with_fermi_level_at_valence_band_top_eV": {"+2": 0.65, "+1": 0.97, "0": 1.75, "-1": 3.79, "-2": 5.83}, "formation_energy_with_fermi_level_in_mid_gap_eV": 1.75, "growth_for_these_energies": {"favours_the_defect": "most", "chemical_potentials_from_elements_at_0_K_eV": {"Se": -0.07, "Zn": -1.59}, "in_equilibrium_with": ["the phases into which the crystal would decompose, in its place", "solid ZnSe from the Materials Project", "solid MgSe₂ from the Materials Project"]}, "opposite_growth": {"chemical_potentials_from_elements_at_0_K_eV": {"Se": -1.66, "Zn": 0.0}, "in_equilibrium_with": ["the phases into which the crystal would decompose, in its place", "elemental Zn", "solid MgSe from the Materials Project"], "adds_to_formation_energy_eV": 3.18}, "unpaired_electrons": {"+2": 0, "+1": 1, "0": 0, "-2": 0}, "capture_of_a_carrier": {"charge_before": -2, "captures": "hole", "zero_phonon_line_eV": 2.04, "relaxation_energy_eV": 0.51, "mean_phonon_energy_meV": 19, "huang_rhys_factor": 26.6, "classical_barrier_to_nonradiative_capture_eV": 1.14, "emission_peak_if_radiative_eV": 1.53, "emission_width_at_300_K_eV": 0.39}}, "structure": {"cell": {"a": 5.8, "c": 11.514}, "sites": [["Mg", "4a", 0, 0, 0], ["Zn", "4b", 0, 0, 0.5], ["Se", "8d", 0.2657, 0.25, 0.125]], "relaxed_in": "r²SCAN+rVV10", "starting_structure": "a calculated one from the Alexandria database"}, "ground_state": {"method": "r²SCAN+rVV10", "program": "our DFT code", "energy_above_hull_meV_per_atom": 25, "magnetic_order": "none"}, "notes_on_the_results": {"notes": ["Aligned by the mean electrostatic potential, HSE06's valence-band top lies 0.34 eV below r²SCAN+rVV10's, and its conduction-band bottom 0.15 eV above r²SCAN+rVV10's, whose gap is 2.57 eV with the supercell's settings. Unless it is said below, a deep level stays put while those edges move, so its depth changes by that edge's shift.", "The level (0/−2) takes more than one electron at once, but there the charge −1 lies 0.00 eV higher, so near that a negative U isn't shown.", "At a charge of +2, it has 4 Se at 2.56 to 2.58 Å, where Zn had 4 Se at 2.45 Å. At a charge of +1, with one unpaired electron and 84% of the atoms' spin on two Se, it has 4 Se at 2.56 to 3.01 Å, where Zn had 4 Se at 2.45 Å, and lies 0.6 Å off the site. At a charge of 0, it has 3 Se at 2.55 to 2.59 Å, where Zn had 4 Se at 2.45 Å (of which 1 Se is now 3.37 Å away), and lies 0.9 Å off the site. At a charge of −2, it has 2 Se at 2.46 to 2.86 Å and 2 Mg at 2.62 to 2.67 Å, where Zn had 4 Se at 2.45 Å (of which 2 Se are now 3.57 Å away), and lies 1.6 Å off the site, and one Se atom has moved 1.2 Å away from the defect's site.", "These energies put the crystal 25 meV per atom above its competing phases of other formulas, which is within the functional's error, so it is taken as level with them, which narrows the chemical potentials' range or fixes them.", "At a charge of −2 the defect can capture a hole from the valence-band top, which frees 2.04 eV. The atoms then move, by 8.1 amu^½ Å in mass-weighted distance, and give 0.51 eV to phonons, so the emission peaks at 1.53 eV. Of that relaxation, 0.13 eV is the correction for the cell's size, mostly for the ions' polarisation beyond it. The motion and its forces are only those within the cell. By the forces that set off that motion, the phonons' mean energy is 19 meV, and so the Huang–Rhys factor is 27. That makes the band 0.23 eV wide at half its height in the cold, and 0.39 eV at 300 K. The two states' parabolas cross 1.1 eV up, which is the classical barrier to capture without light. Any error in HSE06's gap passes into these energies. This capture is at the level (−1/−2), 2.04 eV above the valence-band top and 1.02 eV below the conduction-band bottom. That isn't among the levels above, since the state at a charge of −1 misses being stable by 0.00 eV where it comes nearest. In that state, with one unpaired electron and 82% of the atoms' spin on two Se, it has 3 Se at 2.51 to 3.03 Å and 1 Mg at 2.95 Å, where Zn had 4 Se at 2.45 Å (of which 1 Se is now 3.48 Å away), and lies 1.2 Å off the site, and one Se atom has moved 0.7 Å away from the defect's site. Stiff modes rule the phonons' mean energy, so the Huang–Rhys factor is a lower bound. In our tests in GaN, this method's emission peaks were 0.15 to 0.9 eV too low.", "With the Fermi level less than 0.14 eV below the conduction-band bottom its energy is below zero, so it would form until it had pushed the Fermi level back.", "The level (+2/+1) lies inside r²SCAN's own valence band, and would leave the gap if it moved with that edge to HSE06's. Only the nearest neighbours are listed, so longer bonds may be left out. HSE06 often makes so wide a gap too narrow, by a few tenths of an eV or, in the widest, by over 2 eV, so levels may lie further from one edge or both than is given, and one just inside the true gap may be missed. The edges' error also passes into the formation energies of charged states, and of those with a shallow or localised carrier.", "Another form of this crystal is 1 meV per atom lower, so this one may be unstable to a distortion that this supercell can't hold."]}, "run_times": {"this_property": ["Our DFT code, r²SCAN single point, 2 runs (8 atoms): 7 s (75 k-points) and 12 s (200 k-points) on 4 vCPUs (AMD EPYC).", "Our DFT code, r²SCAN single point with band energies, 3 runs (8 atoms): from 9 s (75 k-points, bands at 3 k-points) to 16 s (75 k-points, bands at 49 k-points) on 4 vCPUs (AMD EPYC), summing to 34 s.", "Our DFT code, HSE06 single point (8 atoms, 75 k-points): 32 s on 16 vCPUs (AMD EPYC).", "Our DFT code, r²SCAN DFPT Γ-point phonons, permittivity and Born charges with their ground state (8 atoms, 75 k-points, further k-points of its own for the field's response): 28 s on 16 vCPUs (AMD EPYC).", "pydefect, finite-size charge corrections, 23 runs: 2 to 5 s each on 4 vCPUs, summing to 71 s.", "Its runs, timed or not, include those on the perfect crystal, and any on an element, but not those behind its hull of competing phases."]}}